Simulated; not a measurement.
{"material": "perovskite SrTiO₃ with 1 La for Sr and 1 Al for Ti in 4 formula units, in the lowest arrangement found, as a (110) film clamped to the lattice of SrRuO₃", "wanted": "its permittivity, soft modes and gap, as a capacitor's dielectric", "series": ["perovskite SrTiO₃ with 1 La for Sr and 1 Al for Ti in 4 formula units, in the lowest arrangement found, as a (hkl) film clamped to the lattice of SrRuO₃: the film's plane changes"], "method": "Plane-wave PAW DFT in VASP 6.6.1 (a patched build, r10), at 0 K and without spin, in a neutral periodic cell, Sr₃LaTi₃AlO₁₂. It has a cutoff of 600 eV, mostly the GW potentials, a correction for Pulay stress, and 16 k-points, moved a quarter of a step off Γ. The learned potential PET-MAD searched for distortions from 33 shaken starts, and PBEsol relaxed its lowest minimum. As the cell repeats, its added La and Al atoms form endless rows of sites under 4 Å apart. Each functional relaxed the atoms and the lattice itself, and went on downhill wherever a vibration at Γ was unstable, alone or with a strain, whose stiffness was taken from the learned potential. So only distortions with this cell's period were tried. The film is a bulk cell with no surfaces, which can stretch and shear out of its plane. Its strain is counted from the stress-free cell's lattice in the same functional, made cubic at its own volume, and is positive in tension. The electrode gives only its lattice, which is relaxed in that functional without spin. The misfit is between the two crystals' lattices, each averaged to its ideal phase's symmetry. Force constants are by central differences: along all 57 directions in PBEsol, and along the soft and polar ones (15 in r²SCAN+rVV10 and 15 in the LDA) in the others, with PBEsol's between the rest. Optical permittivities and Born charges are by perturbation theory, which VASP doesn't have for meta-GGAs. So each permittivity that is labelled r²SCAN+rVV10 has that functional's structure and forces, but PBEsol's optical part and Born charges on that structure. For fields of 1 MV/cm, the atoms are relaxed at fixed strain under the field's forces on their zero-field Born charges, with the symmetry that the field leaves. Gaps are on a finer mesh through Γ. A hybrid's is for the r²SCAN+rVV10 structure, as PBEsol's gap there plus the hybrid's change from it on a coarse mesh. The dielectric-dependent hybrid is PBE0 with its share of exact exchange set to 1 over PBEsol's mean optical permittivity there.", "definitions": "Permittivities are relative and at fixed strain, for one domain with classical ions at 0 K, and have no part from moving walls, hopping defects or carriers. a, b and c are the conventional axes of the ideal perovskite structure, as this cell deforms them. Where it shears them, values along a, b and c are along the three perpendicular directions that lie nearest to them. A mean is a third of the trace. A numerical range is for every force constant being 0.1 eV/Å² stiffer or softer, and a permittivity is given as over a value where a direction that carries a dipole is too flat to resolve. The permittivity between two fields is the change in electric displacement over the change in field, each applied to the relaxed cell. An axis's soft mode is the lowest transverse vibration that gives at least a tenth of the ions' permittivity along it, or else the one that gives most. Where several give about a tenth, a slight change in the forces can change which that is. Even with no strain, a film's plane can split equal vibrations, and so their share. A negative frequency is an imaginary one. A polar distortion is one that allows a polarisation which the ions on their ideal sites wouldn't, and may be only a dopant's off-centring. Shifts are from the nearest ideal sites, less the anions' mean shift. Their polarisation has no part from the electrons, and includes that of the atoms that move around a dopant or vacancy, which isn't ferroelectricity. Space groups hold within 0.012 Å, and coordinations are Hoppe's effective ones. A cell's framework is the bonds of the cations on Ti's sites, up to 1.3 times each one's mean length. The cell counts as its phase while it keeps most of the ideal framework's bonds, gains few others, and keeps roughly its shape, so it may be tilted, distorted, or rebuilt around a dopant.", "known_errors": ["Against measurements, where the first method is judged by marks that were set beforehand. In these checks alone, a cell with any polar distortion counts as having a 1/ε of 0, since none of the measured crystals is ferroelectric.", "1/ε of titanates and KTaO₃ at room temperature, in r²SCAN+rVV10, PBEsol and the LDA: 5 values are off by a mean 46%, 61% and 32%, or with signs −43%, −61% and −12% (mark 20%). That misses. Scored again afterwards, with each polar cell's own permittivity: 5 values are off by a mean 36%, 42% and 32%, or with signs −33%, −41% and −12%.", "1/ε of rutile, titanates and BaZrO₃ under 50 K, in r²SCAN+rVV10, PBEsol and the LDA: 6 values are off by a mean 32%, 49% and 31%, or with signs −27%, −49% and −2.7% (mark 20%). That misses.", "1/ε between undoped oxides or their axes, in r²SCAN+rVV10, PBEsol and the LDA: 20 changes are off by 23%, 24% and 26% of their mean size (mark 50%); the sign is right in 20, 20 and 20 of 20 (mark 80%). That passes. Scored again afterwards, with each polar cell's own permittivity: 20 changes are off by 24%, 26% and 26% of their mean size; the sign is right in 20, 19 and 20 of 20.", "1/ε with doping or alloying, in rutile, perovskites and MgO, where Al in rutile has only a sign, in r²SCAN+rVV10, PBEsol and the LDA: 7 changes are off by 132%, 122% and 136% of their mean size (mark 50%); the sign is right in 8, 5 and 7 of 10 (mark 80%). That misses. Scored again afterwards, with each polar cell's own permittivity: 7 changes are off by 62%, 72% and 63% of their mean size; the sign is right in 8, 6 and 7 of 10.", "Whether a crystal, alloy or strained film is ferroelectric when cold, in r²SCAN+rVV10, PBEsol and the LDA: it's right in 17, 15 and 17 of 19 (mark 80%). That passes.", "Anatase's soft mode under strain, with no measurement on strained rutile, in r²SCAN+rVV10, PBEsol and the LDA: 3 changes are off by 113%, 121% and 62% of their mean size (mark 50%); the sign is right in 3, 3 and 3 of 3 (mark 100%). That misses.", "SrTiO₃'s permittivity between ±1 MV/cm at room temperature, from a fit that is probably extrapolated, and which of two directions in rutile a field lowers more, in r²SCAN+rVV10, PBEsol and the LDA: 1 value is off by 39%, 54% and 17%, or with signs 39%, 54% and 17% (mark 30%); the sign is right in 1, 1 and 1 of 1 (mark 100%). That misses.", "Undoped oxides' soft modes at room temperature, in r²SCAN+rVV10, PBEsol and the LDA: 11 values are off by a mean 17%, 27% and 15%, or with signs −14%, −27% and −9% (mark 15%). That misses.", "Lattice constants from rutile to RuO₂, IrO₂ and SnO₂, in r²SCAN+rVV10, PBEsol and the LDA: 6 changes are off by 10%, 17% and 16% of their mean size (mark 20%); the sign is right in 6, 6 and 6 of 6 (mark 100%). That passes.", "Undoped oxides' lattice constants at room temperature, in r²SCAN+rVV10, PBEsol and the LDA: 12 values are off by a mean 0.2%, 0.3% and 1.2%, or with signs −0.2%, −0.3% and −1.2% (mark 0.5%). That passes.", "Undoped oxides' optical permittivity, which for the first method is PBEsol's on its structure, in r²SCAN+rVV10, PBEsol and the LDA: 7 values are off by a mean 15%, 16% and 15%, or with signs 15%, 16% and 15% (mark 10%). That misses.", "Undoped oxides' gaps, mostly optical ones, in HSE06, the dielectric-dependent hybrid, r²SCAN+rVV10, PBEsol and the LDA: 18 values are off by a mean 8%, 6%, 29%, 42% and 40%, or with signs −2.6%, 3.0%, −29%, −42% and −40% (mark 10%); 11 changes are off by 38%, 20%, 38%, 48% and 43% of their mean size (mark 50%); the sign is right in 10, 11, 10, 9 and 10 of 11 (mark 80%). That passes.", "Undoped SrTiO₃ is slightly ferroelectric here in r²SCAN+rVV10 and PBEsol, but not in the LDA, so a change that undoes this can raise its permittivity. The real crystal isn't polar even when cold, because of its ions' quantum motion, which is left out here.", "A ferroelectric cell's permittivity is that of one frozen domain. So a dopant or strain that makes it more polar can lower it here, and yet raise it at room temperature, by bringing the Curie point nearer. No such permittivity has a check against measurements.", "A finer k-mesh moved a soft mode's force constant by up to 0.1 eV/Å² in rutile, anatase and SrTiO₃, which is about 3% of a permittivity of 100, and 30% of one of 1,000. Equivalent axes can differ by as much. Four cases were repeated whole on finer meshes, which moved their gaps by under 1%.", "In the first 63 repeats in Quantum ESPRESSO, with other potentials, PBEsol's 1/ε differed by a median 3%. Soft crystals differed more: KTaO₃'s permittivity was about 330 here and 2,500 there, and BaO's 109 and 75.", "A doped cell is one arrangement, and not an average over them. So the arrangement, and the cell's shape, can decide the sign of a change, and of a trend with the share.", "The learned potential slightly favours polar forms. Of the first 135 cells that were searched again from another seed, two ended lower, by 1 and 4 meV per formula unit. "], "doubts": ["Some of these results are doubtful; see the notes after them."], "static_permittivity_normal_to_the_film": {"r²SCAN+rVV10": 309, "PBEsol": 111, "LDA": 124}, "static_permittivity_along_a_b_c": {"r²SCAN+rVV10": [163, 770, 80.0], "PBEsol": [143, 140, 82.6], "LDA": [97.0, 190, 61.8]}, "mean_static_permittivity": {"r²SCAN+rVV10": 336, "PBEsol": 122, "LDA": 116}, "principal_static_permittivities": {"r²SCAN+rVV10": [79.9, 125, 800], "PBEsol": [81.2, 113, 171], "LDA": [61.2, 93.4, 194]}, "optical_permittivity_along_a_b_c": {"PBEsol on the r²SCAN+rVV10 structure": [5.67, 5.78, 5.74], "PBEsol": [5.64, 5.71, 5.7], "LDA": [5.64, 5.76, 5.72]}, "normal to the film": {"static_permittivity's_numerical_range": {"r²SCAN+rVV10": [199, "no upper bound"], "PBEsol": [104, 122], "LDA": [112, 163]}, "permittivity_between_fields_of_±1_MV_per_cm": {"r²SCAN+rVV10": 120, "PBEsol": 143, "LDA": 109}, "polarisation_gained_in_each_field_uC_per_cm2": {"r²SCAN+rVV10": [9.26, 11.74], "PBEsol": [7.54, 17.67], "LDA": [7.74, 11.32]}, "energy_stored_in_each_field_J_per_cm3": {"r²SCAN+rVV10": [3.8, 3.98], "PBEsol": [3.47, 4.35], "LDA": [3.47, 4.68]}}, "soft_mode_along_a_b_c_per_cm": {"r²SCAN+rVV10": [63, 24, 139], "PBEsol": [83, 97, 134], "LDA": [88, 88, 153]}, "its_share_of_the_ions'_permittivity": {"r²SCAN+rVV10": [0.21, 0.49, 0.44], "PBEsol": [0.4, 0.16, 0.28], "LDA": [0.29, 0.13, 0.11]}, "the_cell's_lowest_and_highest_optical_vibration_per_cm": {"PBEsol": [53, 796]}, "gap_eV": {"r²SCAN+rVV10": 2.33, "PBEsol": 2.05, "LDA": 2.0, "HSE06": 3.46, "dielectric-dependent hybrid": 3.52}, "dielectric-dependent_hybrid's_share_of_exact_exchange": 0.174, "space_group": {"r²SCAN+rVV10": "P1, with a polar distortion", "PBEsol": "P1, with a polar distortion", "LDA": "P1, with a polar distortion"}, "a_b_c_A": {"r²SCAN+rVV10": [3.871, 3.869, 3.91], "PBEsol": [3.86, 3.867, 3.9], "LDA": [3.827, 3.828, 3.864]}, "angles_deg": {"r²SCAN+rVV10": [90.0, 90.0, 91.2], "PBEsol": [89.9, 89.9, 91.1], "LDA": [89.9, 89.9, 91.1]}, "volume_per_formula_unit_A3": {"r²SCAN+rVV10": 58.54, "PBEsol": 58.2, "LDA": 56.6}, "mean_polar_shift_of_Ti_along_a_b_c_A": {"r²SCAN+rVV10": [-0.002, 0.01, -0.007], "PBEsol": [-0.004, 0.035, -0.005], "LDA": [-0.001, 0.01, -0.005]}, "polarisation_of_the_ions'_shifts_by_formal_charges_uC_per_cm2": {"r²SCAN+rVV10": 1.4, "PBEsol": 5.3, "LDA": 1.9}, "mean_angle_at_the_anions_that_join_octahedra_deg": {"r²SCAN+rVV10": 172.2, "PBEsol": 169.4, "LDA": 169.8}, "as_a_film": {"normal_along_a_b_c": [0.71, 0.71, 0.0], "electrode's_a_A": {"r²SCAN+rVV10": [3.91], "PBEsol": [3.9], "LDA": [3.864]}, "strain_of_a_that_sets_the_plane_percent": {"r²SCAN+rVV10": [1.15], "PBEsol": [1.04], "LDA": [1.01]}, "mean_stress_in_the_plane_GPa": {"r²SCAN+rVV10": 3.8, "PBEsol": 3.2, "LDA": 3.1}, "energy_over_the_stress-free_cell_meV_per_formula_unit": {"r²SCAN+rVV10": 15.3, "PBEsol": 11.4, "LDA": 11.3}}, "what_explains_them_in_r²SCAN+rVV10": {"by_element": {"Sr": {"mean_bond_A": 2.725, "shortest_bond_A": 2.605, "coordination": 11.3, "largest_shift_A": 0.08, "mean_PBEsol_born_charge_along_a_b_c_e": [2.58, 2.52, 2.65]}, "La": {"mean_bond_A": 2.679, "shortest_bond_A": 2.571, "coordination": 11.0, "largest_shift_A": 0.09, "mean_PBEsol_born_charge_along_a_b_c_e": [4.13, 4.39, 4.31]}, "Ti": {"mean_bond_A": 1.956, "shortest_bond_A": 1.928, "coordination": 6.0, "largest_shift_A": 0.03, "mean_PBEsol_born_charge_along_a_b_c_e": [6.36, 6.62, 6.44]}, "Al": {"mean_bond_A": 1.927, "shortest_bond_A": 1.914, "coordination": 6.0, "largest_shift_A": 0.0, "mean_PBEsol_born_charge_along_a_b_c_e": [3.94, 3.86, 3.99]}, "O": {"largest_shift_A": 0.31, "mean_PBEsol_born_charge_along_a_b_c_e": [-2.91, -2.97, -2.96]}}, "framework's_bonds": {"ideal": 24, "lost": 0, "new": 0}, "valence_edge": {"over_the_mean_potential_at_the_oxygen_cores_eV": 122.21, "elements'_shares": {"O": 0.97}}, "conduction_edge": {"over_the_mean_potential_at_the_oxygen_cores_eV": 124.54, "elements'_shares": {"Ti": 0.96}}}, "changes": {"from": "perovskite SrTiO₃ with 1 La for Sr and 1 Al for Ti in 4 formula units, in the lowest arrangement found, as a (110) film at 0% biaxial strain", "1000 over the static permittivity normal to the film": {"r²SCAN+rVV10": -2.2, "PBEsol": 0.5, "LDA": -2.1, "methods_agree_on_the_sign": "no"}, "1000 over the mean static permittivity": {"r²SCAN+rVV10": -4.3, "PBEsol": -1.0, "LDA": -3.0, "methods_agree_on_the_sign": "yes"}, "the permittivity between fields of ±1 MV/cm normal to the film": {"r²SCAN+rVV10": 5.0, "PBEsol": -1.0, "LDA": -3.0, "methods_agree_on_the_sign": "too close to tell"}, "the gap, in eV": {"r²SCAN+rVV10": -0.04, "PBEsol": 0.01, "LDA": -0.03, "HSE06": -0.05, "dielectric-dependent hybrid": -0.05, "methods_agree_on_the_sign": "too close to tell"}}, "second_code": {"method": "PBEsol in Quantum ESPRESSO 7.5, with PseudoDojo's norm-conserving potentials at 100 Ry, on VASP's PBEsol structure and k-points. It has its own optical permittivity, Born charges and forces, with the ions free only along VASP's responses to fields. A negative inverse means that this structure is unstable there.", "1000_over_each_principal_static_permittivity": {"VASP": [5.8, 8.9, 12.3], "Quantum ESPRESSO": [6.2, 9.3, 12.6]}, "mean_optical_permittivity": {"VASP": 5.68, "Quantum ESPRESSO": 5.62}, "its_pressure_less_VASP's_GPa": -0.5}, "a_further_search": "A search three times as long as the first, from another seed, ended no more than 0.5 meV per formula unit lower in PBEsol.", "r²SCAN+rVV10_structure": {"cell_A": [[3.831, 3.828, 0.002], [3.91, -3.91, 0.0], [0.0, 0.0, -7.819]], "fractional_positions": {"Sr": "0.0008 0.9995 0.4926; 0.0002 0.9995 0.0098; 0.4999 0.4999 0.0071", "La": "0.5009 0.4985 0.4881", "Ti": "0.0007 0.4983 0.7538; 0.5013 0.9988 0.7509; 0.5002 0.9999 0.2479", "Al": "0.0001 0.4999 0.2497", "O": "0.9978 0.4976 0.4988; 0.0008 0.5030 0.0008; 0.2158 0.2160 0.7498; 0.5009 0.0046 0.5006; 0.2602 0.2657 0.2546; 0.4987 0.9976 0.9990; 0.2898 0.7122 0.7408; 0.2411 0.7546 0.2551; 0.7091 0.2894 0.7450; 0.7831 0.7856 0.7482; 0.7593 0.2451 0.2512; 0.7396 0.7344 0.2562"}}, "notes_on_the_results": {"doubts": ["In r²SCAN+rVV10 a vibration that carries a dipole is so soft that the static permittivity normal to the film is uncertain by more than 20%.", "The functionals differ more than twofold on the polarisation of its ions' shifts, so their static permittivities are for different states.", "The dopants have one of several orientations to the film, the same at every strain. In the stress-free cell, PBEsol's permittivity is 140 normal to this plane, and 87.0 to 154 over the planes that are equivalent without dopants or distortions.", "In PBEsol a field of 1 MV/cm seems to switch the cell to another polarisation or form, which may even lie slightly lower, so the permittivity between the fields includes that jump, and may not be reversible.", "In r²SCAN+rVV10, PBEsol and the LDA the cell is polar, so its permittivity may be a frozen ferroelectric's, and far from that at room temperature.", "In r²SCAN+rVV10 a vibration is so flat that the space group, and the directions of any tilts or polarisation, aren't settled."]}, "run_times": ["a search with the learned potential PET-MAD, 4 runs (20 atoms): 79 to 123 s each on 16 vCPUs (AMD EPYC, Intel Xeon).", "PBEsol permittivity and Born charges by perturbation theory in Quantum ESPRESSO (20 atoms): 2,262 s on 16 vCPUs (AMD EPYC).", "PBEsol forces on displaced atoms in Quantum ESPRESSO, 3 runs (20 atoms): 429 to 621 s each on 16 vCPUs (AMD EPYC)."]}